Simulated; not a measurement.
{"formula": "Ti3AuZn2", "space_group": "P4/mmm", "property": "plasma frequency and Fermi velocity", "method": {"name": "r²SCAN", "program": "The DFT code and BoltzTraP2 26.3.1", "known_error": "In our tests on 28 metals, its plasma frequencies missed the measured ones by 13% in the median and were mostly too high, most of all in the magnets Fe and FeSn, at 1.7 and 2.6 times the measured."}, "notes": ["BoltzTraP2 interpolated the bands from 306 irreducible k-points. The sums over the Fermi surface are at 300 K, without spin–orbit coupling. The plasma frequency is Drude's, unscreened. All electrons are taken to have one mean free path λ, which isn't calculated. Correlations that make electrons heavier are left out.", "These are the figures of the magnetic order that is given, and can change much with that order.", "The remaining notes are on the crystal's structure and ground state.", "r²SCAN can give a metal moments that are too large, or that the real one lacks, and can choose the wrong order."], "caution": "The crystal's structure or ground state is in some doubt; see the notes after the results.", "structure": {"cell": {"a": 2.858, "c": 11.683}, "sites": [["Ti", "1a", 0, 0, 0], ["Ti", "2g", 0, 0, 0.3255], ["Au", "1d", 0.5, 0.5, 0.5], ["Zn", "2h", 0.5, 0.5, 0.1635]], "relaxed_in": "r²SCAN", "starting_structure": "a calculated one from the Alexandria database"}, "values": {"plasma_frequency_eV": 4.47, "rms_fermi_velocity_1e5_m_per_s": 4.87, "resistivity_times_mean_free_path_1e-16_ohm_m2": 12.6, "lowest_plasma_frequency_eV": 2.89, "highest_plasma_frequency_eV": 5.07, "resistivity_times_mean_free_path_along_best_axis_1e-16_ohm_m2": 9.87, "resistivity_times_mean_free_path_along_worst_axis_1e-16_ohm_m2": 28.3}, "ground_state": {"method": "r²SCAN", "program": "dft", "energy_above_hull_meV_per_atom": 41, "magnetic_order": "antiferromagnetic", "kind_of_order_is_decided_in_this_method": false}, "notes_on_the_results": {"notes": ["The plasma frequency is 5.07 eV in the ab plane and 2.89 along c, with a root mean square of 4.47. On their own k-mesh, these sums have 0.51 states per eV and atom at the Fermi level.", "The resistivity times λ is 9.87 × 10⁻¹⁶ Ω m² in the ab plane and 28.3 along c, with a harmonic mean of 12.6.", "The remaining notes are on the crystal's structure and ground state.", "The magnetic order is undecided, since the lowest states are too close to rank with confidence."]}, "run_times": {"this_property": ["r²SCAN single point with band energies, 5 runs (12 atoms, 576 k-points, spin-polarised): from 18 s (bands at 64 k-points) to 53 s (bands at 320 k-points) on 16 vCPUs (AMD EPYC), summing to 3.2 min.", "BoltzTraP2, band interpolation and Boltzmann transport, 3 runs (12 atoms): from 11 s (20 bands, 64 irreducible k-points) to 11 s (22 bands, 306 irreducible k-points) on 4 vCPUs (AMD EPYC), summing to 33 s.", "Together these used 54 vCPU-minutes."]}}